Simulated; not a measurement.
{"formula": "MgMnPt6", "space_group": "P4/mmm", "property": "magnetic moments under pressure", "method": {"name": "r²SCAN, from cells of slightly less and more volume with the shape and atoms relaxed, at 0 K", "program": "dft", "known_error": "In our tests of r²SCAN on three strongly magnetic metals, the net moment's fall with pressure was within 12% of the measured one in two of them, but three times too small in YFe₂, and in 29 crystals whose d ln m/d ln V was 1 or more, another meta-GGA found no magnetic order in half, and typically differed by a factor of two in the rest."}, "notes": ["The values leave out spin–orbit coupling.", "The remaining notes are on the crystal's structure and ground state.", "r²SCAN can give a metal moments that are too large, or that the real one lacks, and can choose the wrong order."], "values": {"log_moment_slope_with_log_volume": 0.46, "hydrostatic_bulk_modulus_GPa": 215}, "structure": {"cell": {"a": 3.916, "c": 7.847}, "sites": [["Mg", "1a", 0, 0, 0], ["Mn", "1b", 0, 0, 0.5], ["Pt", "1c", 0.5, 0.5, 0], ["Pt", "1d", 0.5, 0.5, 0.5], ["Pt", "4i", 0, 0.5, 0.2521]], "relaxed_in": "r²SCAN", "starting_structure": "a calculated one from the Alexandria database"}, "ground_state": {"method": "r²SCAN", "program": "dft", "energy_above_hull_meV_per_atom": 0, "magnetic_order": "ferromagnetic"}, "notes_on_the_results": {"notes": ["With 2% less and more volume (steps of 0.02 in ln V), and the shape and atoms relaxed, in the same magnetic order, the pressure changes by +4.52 and −4.07 GPa, which is a bulk modulus of 215 GPa. Each 1% of volume changes a by 0.33% and c by 0.34%.", "The integral of the spin density's size, which is 0.63 μB per atom, changes by −0.89% when squeezed and by +0.93% when stretched, so d ln m/d ln V is 0.46. The net moment changes by −0.054 and +0.057 μB per formula unit."]}, "run_times": {"this_property": ["r²SCAN relaxation in a fixed cell, 7 runs (8 atoms, 810 k-points, spin-polarised): from 9 s (1 step) to 25 s (3 steps) on 16 vCPUs, summing to 2.0 min."]}}